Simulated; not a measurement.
{"formula": "Hf2Cu3Au", "space_group": "P4mm", "property": "a calculation that gave no result", "of": {"calculation": "magnetocrystalline anisotropy", "settings": {"functional": "r2SCAN", "self-consistent": false}}, "method": {"name": "magnetocrystalline anisotropy, for the crystal as relaxed in r²SCAN", "program": "dft"}, "caution": "The crystal's structure or ground state is in some doubt; see the notes after the results.", "structure": {"cell": {"a": 3.343, "c": 8.487}, "sites": [["Hf", "1a", 0, 0, 0], ["Hf", "1b", 0.5, 0.5, 0.4847], ["Cu", "1a", 0, 0, 0.3152], ["Cu", "1a", 0, 0, 0.6529], ["Cu", "1b", 0.5, 0.5, 0.1719], ["Au", "1b", 0.5, 0.5, 0.8148]], "relaxed_in": "r²SCAN", "starting_structure": "a calculated one from the Open Quantum Materials Database"}, "ground_state": {"method": "r²SCAN", "program": "dft", "energy_above_hull_meV_per_atom": 74, "magnetic_order": "ferromagnetic", "kind_of_order_is_decided_in_this_method": false}, "notes_on_the_results": {"notes": ["The anisotropy is not settled, since the spins' response to spin–orbit coupling could not be solved.", "The remaining notes are on the crystal's structure and ground state.", "The magnetic order is undecided, since a rougher run with opposed spins, which are slight within the atomic spheres, ended near or below parallel spins and wasn't followed up. DFT often gives a metal weak moments that the real one lacks, so this one's may not be real."]}, "run_times": {"this_calculation": ["r²SCAN single point with force-theorem magnetic anisotropy, stopped by an error (6 atoms, 432 k-points, spin-polarised): 40 s on 16 vCPUs (AMD EPYC)."]}}